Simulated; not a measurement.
{"formula": "CsGeBrF2", "space_group": "P2_1/m", "property": "band gap", "method": {"name": "HSE06, without phonons or spin–orbit coupling, but for the values that name the coupling", "program": "dft"}, "notes": ["HSE06's band edges were sought on its k-mesh, at points where the ground state's bands lie at or near their edges, and where its own levels pointed to a narrower gap. So a place that symmetry doesn't fix is usually taken from those bands, and is only rough.", "Coordinates of k are in the reciprocal axes of the conventional cell."], "structure": {"cell": {"a": 5.824, "b": 6.508, "c": 7.708, "beta": 112.05}, "sites": [["Cs", "2e", 0.1869, 0.25, 0.3459], ["Ge", "2e", 0.3483, 0.25, 0.8883], ["Br", "2e", 0.7682, 0.25, 0.8445], ["F", "4f", 0.2325, 0.048, 0.7123]], "relaxed_in": "r²SCAN+rVV10", "starting_structure": "a calculated one, made by putting other elements into a structure from the Materials Project or the Crystallography Open Database and relaxing it with the learned potential PET-OMat"}, "values": {"band_gap_eV": 4.6, "gap_type": "indirect, but nearly direct", "valence_top_at": "near k = (0.5, 0.33, −0.5)", "conduction_bottom_at": "zone-boundary point k = (0.5, 0, −0.5)", "least_direct_gap_eV": 4.62, "least_direct_gap_at": "zone-boundary point k = (0.5, 0, −0.5)", "band_gap_with_spin_orbit_eV": 4.58}, "ground_state": {"method": "r²SCAN+rVV10", "program": "dft", "energy_above_hull_meV_per_atom": 75, "band_gap_eV": 3.98, "magnetic_order": "none"}, "notes_on_the_results": {"notes": ["The gap with spin–orbit coupling is HSE06's, less the 0.02 eV that the coupling takes from the gap in r²SCAN on this structure."], "on_the_method": {"known_error": "In our tests on ten ionic halides to which it gave 4 to 6 eV, HSE06 was 1.1 to 2.6 eV narrower than the measured band gap."}}, "run_times": {"this_property": ["HSE06 single point with band energies (10 atoms, 24 k-points, bands at 4 k-points): 12 s on 16 vCPUs (AMD EPYC).", "r²SCAN single point, 2 runs (10 atoms): 4 s (36 k-points) and 9 s (150 k-points) on 4 vCPUs (AMD EPYC).", "r²SCAN single point with band energies, 2 runs (10 atoms, 36 k-points): 8 s (bands at 67 k-points) and 8 s (bands at 34 k-points) on 4 vCPUs (AMD EPYC).", "r²SCAN+SOC single point with band energies (10 atoms, 36 k-points, with a search for the band edges over many further k-points): 16 s on 16 vCPUs (Intel Xeon).", "Together these used 9.4 vCPU-minutes.", "Of these, the runs added for a study of the band edges with spin–orbit coupling (methods run: r²SCAN, r²SCAN+SOC) used 6.2 vCPU-minutes.", "A calculation may also rest on runs that weren't added for it."]}}